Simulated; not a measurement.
{"material": "amorphous C₈₄H₁₆ at 2.822 g/cm³", "family": "covalent amorphous films", "design": {"base": "C", "second": "H", "second_percent": 16, "third": null, "third_percent": 0, "fourth": null, "fourth_percent": 0, "packing": 90}, "nominal_atomic_percent": {"C": 84.0, "H": 16.0}, "method": "One cell of this glass, which learned potentials quenched from the melt and DFT then relaxed. One cell's values scatter about the glass's. Springs hindered gas molecules from forming while it was hot, and where there is Si they also hinder any O from bonding to C or H. The density is an input. So fast a quench leaves far more dangling bonds than a real film has, and the composition may really crystallise or unmix. VASP then calculated the cells in r²SCAN+rVV10 at one k-point, without spin. A cell counts as relaxed if no force is over 0.15 eV/Å. A learned potential proposes how the ions follow a strain or a field, and directions in which it slides are pinned. That can leave one cell's modulus a fifth too high. The moduli are Voigt's averages, an upper bound. Neighbours are counted within 0.4 Å of the sum of their covalent radii but not across four-membered rings, and their means are over the atoms other than hydrogen. The mean bond length averages each kind of bond's median, and leaves out bonds to hydrogen. The formation energy is from the elements' crystals and molecules, whose runs had their own cutoff and k-meshes, with no correction. The electrons' responses are plain r²SCAN's. The spectrum is of independent electrons on a finer mesh, with the empty bands raised by HSE06's shift. The index is at 633 nm, from ε∞ in a finite field, with that spectrum's dispersion. A defect's absorption can pull a cell's index below √ε∞.", "check_against_measurements": {"summary": "Against measurements on deposited films, at their measured densities, this method's mean error, and its root-mean-square error in a change, were: Young's modulus 15% high and 31% (9 cases, and 4 with no value); index 31% high and 76% (10 cases, and 7 with no value); dielectric constant κ 4% low and 23% (13 cases, and 1 with no value). Over amorphous materials of all sorts, they were 1% high and 2% for 50 bond lengths, and 1% high and 13% for 53 coordination numbers. The index did no better than predicting no change. No formation energy or thermal conductivity was compared.", "properties": {"Young's modulus": {"bar": "missed, with an error in a change of 31%, against a bar of 22% and 143% for predicting no change", "least_change_taken_as_resolved": "37%"}, "dielectric constant κ": {"bar": "missed, with an error in a change of 23%, against a bar of 15% and 40% for predicting no change", "least_change_taken_as_resolved": "27%"}, "mean bond length": {"bar": "missed, with an error in a change of 2.7% among films, against a bar of 2% and 22% for predicting no change", "least_change_taken_as_resolved": "4%"}, "mean coordination number": {"bar": "missed, with an error in a change of 13% (15% among films), against a bar of 10% and 69% for predicting no change", "least_change_taken_as_resolved": "17%"}}, "failed": {"refractive index": "an error in a change of 76%, against a bar of 3.5% and 18% for predicting no change"}}, "atoms_in_the_cell": {"C": 95, "H": 18}, "density_g_per_cm3": 2.822, "youngs_modulus_gpa": 527.647, "mean_coordination": 3.6, "mean_bond_length_angstrom": 1.501, "formation_energy_ev_per_atom": 0.452, "pressure_gpa": 15.831, "bulk_modulus_gpa": 301.871, "shear_modulus_gpa": 218.274, "hse06_gap_between_levels_at_gamma_ev": 0.932, "failures": ["It gave no response to a field. Its ε∞ was very uneven or far too large, as a level in the gap can make it, and is left out."], "structure_from_the_learned_potential": {"cubic_cell_side_angstrom": 8.803, "positions_angstrom": {"C": [[3.838, 1.733, 2.639], [2.685, 3.715, 6.422], [2.128, 0.308, 4.124], [1.948, 4.142, 1.238], [1.805, 3.619, 8.705], [7.745, 7.154, 6.23], [4.995, 2.801, 8.423], [1.727, 8.153, 6.445], [1.903, 7.815, 4.926], [6.062, 2.562, 3.137], [4.448, 5.447, 6.125], [3.013, 8.631, 7.142], [2.602, 4.4, 7.732], [3.137, 1.132, 4.852], [0.096, 4.831, 5.92], [0.689, 0.909, 4.037], [2.388, 2.219, 6.866], [2.372, 2.239, 8.438], [8.179, 8.687, 5.897], [5.453, 7.897, 6.892], [8.7, 5.051, 3.113], [1.489, 4.312, 5.393], [6.081, 3.835, 2.755], [8.552, 8.545, 4.469], [2.198, 7.596, 0.625], [7.941, 7.65, 2.345], [3.999, 4.172, 5.78], [6.126, 0.328, 3.557], [4.569, 5.823, 2.954], [0.626, 0.361, 6.725], [5.941, 2.472, 7.354], [3.326, 1.157, 6.359], [3.696, 2.626, 1.695], [8.772, 2.734, 7.269], [0.698, 5.873, 2.36], [1.439, 0.747, 1.71], [6.687, 4.401, 8.178], [5.938, 0.99, 4.924], [6.711, 3.562, 7.001], [6.461, 1.071, 1.179], [8.051, 4.067, 0.348], [8.477, 6.245, 5.122], [3.745, 6.291, 7.005], [7.927, 3.449, 6.194], [5.001, 5.109, 0.736], [6.799, 5.858, 8.269], [7.353, 8.278, 3.575], [6.353, 5.248, 4.597], [3.198, 3.946, 2.019], [8.0, 1.614, 8.049], [4.772, 3.654, 4.74], [1.531, 5.461, 1.317], [2.212, 6.292, 0.344], [3.841, 2.096, 0.309], [0.407, 3.718, 3.255], [0.395, 1.335, 2.593], [0.555, 7.261, 2.689], [4.897, 8.305, 3.165], [6.266, 7.053, 6.179], [4.087, 7.628, 6.994], [2.771, 8.758, 8.691], [8.041, 6.394, 7.648], [5.288, 2.32, 4.397], [7.9, 2.329, 5.214], [1.651, 1.008, 0.186], [7.163, 1.068, 5.81], [5.712, 5.918, 5.613], [7.447, 1.82, 0.582], [5.543, 0.062, 0.452], [0.576, 2.073, 4.978], [4.153, 5.069, 1.786], [8.083, 2.905, 1.208], [6.154, 8.775, 7.844], [3.897, 0.328, 2.221], [7.605, 5.751, 3.975], [3.915, 1.88, 4.047], [0.6, 7.324, 4.33], [0.338, 0.569, 8.2], [0.986, 1.859, 6.423], [4.055, 0.559, 0.632], [6.73, 1.241, 7.227], [6.971, 6.894, 3.141], [5.389, 4.637, 3.732], [2.493, 0.106, 2.633], [0.057, 2.736, 2.314], [0.232, 5.265, 7.314], [1.072, 3.336, 4.391], [5.397, 7.395, 1.055], [6.279, 1.357, 2.541], [2.872, 5.689, 7.966], [5.49, 7.031, 2.6], [5.427, 4.017, 0.005], [5.859, 6.224, 0.362], [1.564, 8.053, 1.881], [0.361, 3.928, 8.144]], "H": [[1.96, 5.177, 4.935], [1.408, 7.239, 6.919], [8.785, 8.506, 8.727], [2.932, 3.966, 3.075], [1.155, 5.784, 7.35], [4.316, 7.269, 0.96], [7.456, 2.603, 4.276], [6.662, 4.287, 1.995], [4.33, 1.503, 6.575], [3.753, 6.136, 3.603], [8.183, 4.979, 0.905], [4.354, 8.074, 4.08], [7.051, 8.21, 8.077], [8.286, 0.84, 2.321], [5.196, 0.401, 5.422], [2.736, 7.124, 4.826], [7.721, 7.937, 1.334], [8.556, 7.04, 8.344]]}}, "structure_relaxed_by_dft": {"cubic_cell_side_angstrom": 8.803, "positions_angstrom": {"C": [[3.832, 1.732, 2.64], [2.689, 3.695, 6.414], [2.122, 0.295, 4.126], [1.977, 4.164, 1.226], [1.819, 3.631, 8.689], [7.748, 7.147, 6.237], [4.981, 2.814, 8.418], [1.732, 8.142, 6.443], [1.909, 7.804, 4.925], [6.052, 2.591, 3.103], [4.422, 5.457, 6.086], [3.011, 8.622, 7.157], [2.616, 4.389, 7.716], [3.137, 1.104, 4.86], [0.095, 4.826, 5.929], [0.69, 0.902, 4.042], [2.395, 2.204, 6.868], [2.377, 2.236, 8.444], [8.179, 8.681, 5.901], [5.451, 7.885, 6.89], [8.704, 5.044, 3.105], [1.487, 4.315, 5.409], [6.117, 3.882, 2.769], [8.552, 8.539, 4.475], [2.179, 7.594, 0.609], [7.945, 7.645, 2.345], [3.978, 4.169, 5.738], [6.142, 0.345, 3.547], [4.544, 5.849, 2.973], [0.63, 0.352, 6.724], [5.939, 2.489, 7.344], [3.33, 1.139, 6.373], [3.683, 2.63, 1.703], [8.781, 2.728, 7.267], [0.738, 5.868, 2.387], [1.444, 0.736, 1.727], [6.698, 4.402, 8.208], [5.948, 1.017, 4.909], [6.708, 3.586, 6.991], [6.48, 1.06, 1.149], [8.027, 4.054, 0.344], [8.482, 6.241, 5.123], [3.721, 6.292, 6.97], [7.927, 3.452, 6.199], [5.005, 5.092, 0.785], [6.782, 5.859, 8.28], [7.356, 8.278, 3.573], [6.371, 5.224, 4.59], [3.174, 3.934, 2.064], [8.01, 1.614, 8.028], [4.787, 3.683, 4.732], [1.542, 5.469, 1.316], [2.16, 6.3, 0.289], [3.827, 2.104, 0.313], [0.41, 3.713, 3.248], [0.393, 1.323, 2.608], [0.564, 7.257, 2.689], [4.911, 8.322, 3.155], [6.265, 7.012, 6.199], [4.091, 7.621, 7.004], [2.776, 8.759, 8.696], [8.029, 6.399, 7.651], [5.258, 2.342, 4.38], [7.911, 2.329, 5.218], [1.655, 1.008, 0.197], [7.169, 1.075, 5.801], [5.716, 5.881, 5.639], [7.465, 1.793, 0.56], [5.546, 0.067, 0.442], [0.584, 2.07, 4.976], [4.121, 5.079, 1.818], [8.083, 2.876, 1.215], [6.148, 8.793, 7.824], [3.904, 0.338, 2.214], [7.603, 5.762, 3.977], [3.908, 1.832, 4.049], [0.603, 7.32, 4.338], [0.344, 0.563, 8.198], [0.994, 1.848, 6.42], [4.057, 0.567, 0.629], [6.719, 1.257, 7.207], [6.967, 6.899, 3.145], [5.381, 4.693, 3.726], [2.493, 0.1, 2.627], [0.06, 2.724, 2.317], [0.213, 5.26, 7.327], [1.086, 3.339, 4.384], [5.385, 7.399, 1.055], [6.309, 1.386, 2.525], [2.826, 5.696, 7.918], [5.484, 7.046, 2.592], [5.422, 4.012, 0.026], [5.847, 6.22, 0.379], [1.557, 8.042, 1.88], [0.355, 3.932, 8.152]], "H": [[1.977, 5.181, 4.961], [1.402, 7.225, 6.906], [8.787, 8.502, 8.736], [2.893, 3.94, 3.124], [1.138, 5.783, 7.361], [4.307, 7.267, 0.956], [7.478, 2.602, 4.274], [6.771, 4.351, 2.071], [4.342, 1.481, 6.578], [3.736, 6.172, 3.635], [8.142, 4.956, 0.929], [4.362, 8.092, 4.065], [7.05, 8.231, 8.049], [8.29, 0.823, 2.337], [5.203, 0.436, 5.414], [2.737, 7.102, 4.823], [7.723, 7.945, 1.333], [8.549, 7.036, 8.357]]}}, "run_times": ["melt and quenches on learned NEPs in LAMMPS, and an anneal on PET-MAD-S 1.6, 6 runs (112 to 113 atoms): 6,217 to 6,350 s each on 4 vCPUs (AMD EPYC).", "r²SCAN+rVV10 relaxation in VASP, 6 runs (112 to 113 atoms): 211 to 1,004 s each on 16 vCPUs (AMD EPYC, Intel Xeon).", "r²SCAN response to a field in VASP, with no result, 3 runs: 38 to 84 s each on 16 vCPUs (AMD EPYC, Intel Xeon).", "r²SCAN+rVV10 elastic constants in VASP, 6 runs (112 to 113 atoms): 419 to 752 s each on 16 vCPUs (AMD EPYC, Intel Xeon).", "HSE06 levels in VASP, 4 runs (112 to 113 atoms): 74 to 413 s each on 16 vCPUs (AMD EPYC, Intel Xeon).", "r²SCAN optical spectrum in VASP, 4 runs (112 to 113 atoms): 388 to 453 s each on 16 vCPUs (AMD EPYC).", "r²SCAN response to a field in VASP (113 atoms): 604 s on 16 vCPUs (Intel Xeon).", "r²SCAN+rVV10 force constants in VASP (113 atoms): 878 s on 16 vCPUs (Intel Xeon)."]}